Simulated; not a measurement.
{"formula": "VO2", "space_group": "Pca2_1", "property": "Bader charges", "method": {"name": "r²SCAN+U (U = 1 eV on V), with Bader's analysis of the density", "program": "our DFT code", "known_error": "In our tests on over 100 crystals, our DFT code's and VASP's mean charges of an element differed by 0.01 e in the median, and by about 0.3 e at most, in perchlorates, where our DFT code's match a calculation with all the electrons."}, "notes": ["A Bader charge is not an oxidation state: in a salt it's usually smaller, and in an alloy it also counts how the atoms share the space.", "Our own script averages the atoms' charges, and gives any maximum of the density on a bond between two like atoms of a non-metal or metalloid to those atoms.", "The remaining notes are on the crystal's structure and ground state.", "r²SCAN+U can choose the wrong magnetic order, or give one to a crystal that really has none.", "A U can give moments to a compound with one d electron that really has none, as it does the metal SrVO₃, and VO₂, whose ions really pair.", "With a U, an order of the d orbitals can distort a crystal far more than it really does."], "structure": {"cell": {"a": 5.36, "b": 4.473, "c": 4.896}, "sites": [["V", "4a", 0.0823, 0.249, 0], ["O", "4a", 0.1143, 0.479, 0.3475], ["O", "4a", 0.1305, 0.0269, 0.6713]], "relaxed_in": "r²SCAN+U (U = 1 eV on V)", "starting_structure": "a calculated one from the Open Quantum Materials Database"}, "values": {"mean_charges_e": {"V": 2.22, "O": -1.11}, "mean_basin_volumes_Å3": {"V": 6.9, "O": 11.2}}, "ground_state": {"method": "r²SCAN+U", "program": "our DFT code", "energy_above_hull_meV_per_atom": 0, "magnetic_order": "ferromagnetic"}, "notes_on_the_results": {"notes": ["The remaining notes are on the crystal's structure and ground state.", "The crystal's relaxation began in space group Pbcn with 12 atoms in the primitive cell, and didn't keep that symmetry."]}, "run_times": {"this_property": ["Our DFT code, r²SCAN+U single point with Bader charges (12 atoms, 300 k-points, spin-polarised): 1.8 min on 4 vCPUs (Intel Xeon)."]}}